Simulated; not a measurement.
{"formula": "WO3", "space_group": "Pnma", "property": "large polarons", "method": {"name": "r²SCAN, by Fröhlich's model and Feynman's solution of it, from the band masses, the Born charges and the vibrations at Γ", "program": "dft", "known_error": "In our tests on six simple semiconductors and halides, the electrons' coupling lay within 20% of the value that follows from measurements in five (listed by Devreese, arXiv:cond-mat/0004497) and was half of it in CuCl (whose measured phonon we took from memory), and holes, edges of d or f bands and compounds of Pb, Bi or Po weren't tested."}, "notes": ["Spin–orbit coupling is left out. Where an edge is made of the levels of W, other than s levels, it can change that carrier's mass severalfold, and the other values change with the mass.", "Masses are in electron masses, at the polar phonons' energy from each band edge, and α is the Fröhlich coupling. The model leaves out short-range forces, which can trap a carrier whatever its α.", "Here k is in the reciprocal vectors of the cell that is given.", "The remaining notes are on the crystal's structure and ground state.", "The gap in r²SCAN is typically 20 to 30% too narrow, by our tests.", "With spin–orbit coupling a gap in r²SCAN is usually too narrow, so it needn't be nearer the real one than the gap without."], "caution": "Some of these results are doubtful; see the notes after them.", "values": {"electron_frohlich_coupling": null, "electron_polaron_binding_meV": null, "electron_polaron_mass_m_e": null, "hole_frohlich_coupling": null, "hole_polaron_binding_meV": null, "hole_polaron_mass_m_e": null, "mean_longitudinal_polar_phonon_meV": null}, "structure": {"cell": {"a": 5.334, "b": 7.464, "c": 5.241}, "sites": [["W", "4a", 0, 0, 0], ["O", "4c", 0.0076, 0.25, 0.0678], ["O", "8d", 0.2207, 0.0341, 0.7195]], "relaxed_in": "r²SCAN", "starting_structure": "a calculated one from the Materials Project"}, "ground_state": {"method": "r²SCAN", "program": "dft", "energy_above_hull_meV_per_atom": 40, "magnetic_order": "none"}, "notes_on_the_results": {"notes": ["A vibration at Γ is imaginary, at 284i cm⁻¹, so the crystal would distort. That vibration's kinetic energy is 78% O and 22% W.", "ε∞ is 7.94. What follows is for the undistorted crystal, and leaves out any vibration that stays imaginary with the long wave's own field. By the others, 1/ε∞ − 1/ε₀, as a mean over directions, is 0.152, which is over 1/ε∞, as it can be only in an unstable crystal. The longitudinal polar modes that screen most lie between 47 and 113 meV. Of all this, only ε∞ counts as a value.", "Electrons, at Γ: the conductivity mass is 0.27, and α uses ⟨√m⟩² = 0.40, over 2 bands. Summed over the polar modes, α is 1.24, and with a mean phonon of 85 meV the length √(ħ/2mω) is 10.7 Å. The polaron is bound by 107 meV, and its mass is 0.34. By direction and band, the masses run from about 0.21 to 1.7 or more, so one mass stands for them only roughly. None of these numbers for the electrons counts as a value, since the crystal would distort, and since in r²SCAN another valley at the zone-boundary point k = (0.5, 0, 0.5), or a flat stretch of the band, lies within 0.05 eV of their edge, and the model leaves that out.", "Holes, at a point near k = (0, 0.33, 0): the conductivity mass is 0.56, and α uses ⟨√m⟩² = 5.0, over 2 bands. Summed over the polar modes, α is 4.41, and with a mean phonon of 85 meV the length √(ħ/2mω) is 3.0 Å. The polaron is bound by 399 meV, and its mass is 0.79. With the band's anisotropy, the coupling is taken to add to the polaron's mass as α = 1.78 would in a round band. The bands' mixing, which is left out, would make the polaron heavier. By direction and band, the masses run from about 2.0 to 88 or more, so one mass stands for them only roughly. The polaron's binding and mass are unsure, and α is rough, since the length is too short for a model that treats the crystal as a continuum. Another valley at the zone-boundary point k = (0.5, 0, 0.5), 0.07 eV further from the gap, is left out. None of these numbers for the holes counts as a value, since the crystal would distort, and since in some directions their band turns back short of the energy at which its mass is fitted, which can make the conductivity mass several times too light.", "With so narrow a calculated gap, ε∞ and a light band's mass can be far off, and the polarons' values with them.", "The remaining notes are on the crystal's structure and ground state.", "The crystal lies 40 meV per atom above another structure of this formula, a measured one (COD 2106293) in space group P-1."]}, "run_times": {"this_property": ["r²SCAN DFPT Γ-point phonons, permittivity and Born charges with their ground state (16 atoms, 120 k-points, further k-points of its own for the field's response): 70 s on 16 vCPUs (AMD EPYC).", "r²SCAN single point with band energies, 5 runs (16 atoms, 54 k-points): from 5 s (bands at 1 k-point) to 12 s (bands at 56 k-points) on 4 vCPUs (AMD EPYC), summing to 42 s.", "r²SCAN single point with band energies (16 atoms, 54 k-points, bands at 99 k-points): 11 s on 16 vCPUs (AMD EPYC).", "Together these used 24 vCPU-minutes."]}}